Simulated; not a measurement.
{"formula": "Fe13Ge3", "space_group": "Pm-3m", "property": "surface energy and work function", "of": {"face": "(1 1 1)", "terminations": ["half a plane of Fe, with 4 Fe at 0.82 Å and 4 Fe at 1.65 Å beneath it as cut", "half a plane of Fe, with FeGe3 at 0.82 Å beneath it as cut"]}, "method": {"name": "r²SCAN on a slab", "program": "dft", "known_error": "In our r²SCAN tests on four faces of Fe and Ni, work functions were 0.25 to 1.0 eV too low, and Fe's mean surface energy matched measurement; other magnets' are untested."}, "notes": ["The slab was started in the crystal's magnetic order, and no other was tried at the face.", "The surface stress is rough: in our test on one face of a metal, it went from 0.8 to 1.9 N/m with the mesh and the thickness.", "The moments are sizes, for each element's outermost atoms, however deep those lie. Each is within a sphere whose radius is about 0.4 of its atom's shortest bond, so a change in that bond at the face changes the value by that alone.", "The cut leaves half of one plane on each side, and a face that ends in a whole plane can have very different values.", "The cut breaks 50.2 Fe–Fe (2.46 to 2.94 Å) and 32.9 Fe–Ge (2.52 to 2.89 Å) bonds per nm², for the two new faces together.", "The slab's two sides differ, so its energy and stress are their means, and any pair of numbers is in the order of the terminations.", "The slab is bare and stoichiometric. A learned potential (PET-OMat) chose its cut and starting positions, from which r²SCAN relaxed it, with its middle held. A reconstruction may have been missed, and no other thickness was tried.", "The remaining notes are on the crystal's structure and ground state.", "r²SCAN puts the magnetic metals Cr, Fe and Co too low in energy beside many of their compounds, so one that has been made can seem unstable, most of all where that element is among its competing phases.", "r²SCAN can give a metal moments that are too large, or that the real one lacks, and can choose the wrong order."], "caution": "Some of these results are doubtful; see the notes after them.", "structure": {"cell": {"a": 5.775}, "sites": [["Fe", "1a", 0, 0, 0], ["Fe", "1b", 0.5, 0.5, 0.5], ["Fe", "3c", 0, 0.5, 0.5], ["Fe", "8g", 0.2543, 0.2543, 0.2543], ["Ge", "3d", 0.5, 0, 0]], "relaxed_in": "r²SCAN", "starting_structure": "a calculated one from the Materials Project", "slab": {"atoms": 64, "thickness_A": 13.3, "surface_cell": {"a": 8.17, "b": 8.17, "gamma": 60.0}}}, "values": {"mean_surface_energy_J_per_m2": 2.14, "work_function_eV": [3.98, 4.21], "mean_tensile_surface_stress_averaged_over_directions_N_per_m": 1.5, "outer_atoms_move_out_from_slab_middle_A": [{"Fe": -0.18}, {"Fe": -0.23}], "moment_within_spheres_of_topmost_atoms_μB": [{"Fe": 3.13}, {"Fe": 2.92}], "their_moment_within_spheres_in_the_crystal_μB": [{"Fe": 2.64}, {"Fe": 2.64}]}, "ground_state": {"method": "r²SCAN", "program": "dft", "energy_above_hull_meV_per_atom": 31, "magnetic_order": "ferromagnetic"}, "notes_on_the_results": {"notes": ["The crystal itself has a stress across the face that comes to 0.4 N/m, so the surface stress may be off by about as much.", "Another cut of this face gives 2.14 J/m², as the mean of its two sides."]}, "run_times": {"this_property": ["The learned potential PET-OMat, first guess at the structure, which DFT may not use (16 atoms): 10 s on 4 vCPUs (AMD EPYC).", "The learned potential PET-OMat, screening and relaxations of candidate slabs, 3 runs (at most 96 atoms): from 31 s (1 face) to 68 s (7 faces) on 16 vCPUs (AMD EPYC), summing to 2.3 min.", "r²SCAN relaxation in a fixed cell, 4 runs (spin-polarised, cell with vacuum): from 4.7 min (32 atoms, 49 k-points, 4 steps) to 44 min (64 atoms, 25 k-points, 4 steps) on 16 vCPUs, summing to 1.7 h.", "r²SCAN single point, 7 runs (spin-polarised): from 89 s (16 atoms, 1,200 k-points) to 72 min (64 atoms, 49 k-points, cell with vacuum) on 16 vCPUs (AMD EPYC), summing to 2.1 h.", "Together these used 61 vCPU-hours.", "These runs were for 4 cuts of its faces together."]}}